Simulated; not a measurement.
{"formula": "RbAg2SbS4", "space_group": "P3_221", "property": "the gap in a hybrid made for molecules, with unscreened exchange at long range", "method": {"name": "a long-range corrected hybrid, starting from the crystal as relaxed in r²SCAN+rVV10", "program": "dft", "settings": {"hybrid": "LC-wPBE"}, "run_in": "LC-ωPBE", "as_run": ["The DFT code calculated the crystal as relaxed in r²SCAN+rVV10, with no atom moved, in LC-ωPBE, which has no exact exchange at short range and 100% at long range, on PBE."], "in_general": "CAM-B3LYP (Yanai et al., 2004) and LC-ωPBE (Vydrov and Scuseria, 2006) lack a crystal's screening. Spin–orbit coupling and zero-point motion are left out. Allowing for those, in our tests CAM-B3LYP's gaps were 1 to 3 eV too wide in semiconductors and main-group oxides, and LC-ωPBE's 4 to 5, reaching 5 and 7 with partly filled d shells. CAM-B3LYP was within about 1 eV in alkali halides and alkaline-earth fluorides. The DFT code gives the levels and the moments. Our own scripts find the band edges, taking levels between the k-mesh's points from a like hybrid of shorter range."}, "notes": ["The DFT code calculated the crystal as relaxed in r²SCAN+rVV10, with no atom moved, in LC-ωPBE, which has no exact exchange at short range and 100% at long range, on PBE."], "structure": {"cell": {"a": 6.617, "c": 16.616}, "sites": [["Rb", "3a", 0.4462, 0, "2/3"], ["Ag", "6c", 0.0952, 0.3912, 0.5719], ["Sb", "3b", 0.2795, 0, "1/6"], ["S", "6c", 0.0189, 0.4969, 0.948], ["S", "6c", 0.0948, 0.7605, 0.5071]], "relaxed_in": "r²SCAN+rVV10", "starting_structure": "a measured one from the Crystallography Open Database"}, "values": {"band_gap_by_LC-ωPBE_in_eV": 6.62}, "notes_on_the_results": {"notes": ["Band gap (LC-ωPBE): 6.62 eV, indirect, from A to Γ. At their nearest, the two edges' k-points lie 0.19 Å⁻¹ apart. The least direct gap is 6.75 eV, at a point near k = (0, 0, 0.09). r²SCAN+rVV10's own gap is 1.03 eV, and its least direct gap is 1.15 eV. Here k is in the reciprocal axes of the conventional cell."]}, "run_times": {"this_calculation": ["LC-ωPBE single point (24 atoms, 36 k-points): 96 s on 32 vCPUs (AMD EPYC).", "The DFT code, double-range-separated hybrid single point with band energies (24 atoms, 36 k-points, bands at 4 k-points): 5.0 min on 32 vCPUs (AMD EPYC).", "Together these used 3.5 vCPU-hours."]}}